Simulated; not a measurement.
{"formula": "ScAl3C3", "space_group": "P6_3/mmc", "property": "point defect", "of": {"defect": "Al on Sc's site"}, "method": {"name": "DD-RSH-CAM supercell at one k-point, with the atoms held where r²SCAN left them after a search in PBEsol, and corrected for its size", "program": "VASP 6.6.1, with our DFT code for the band gap and the permittivities, and pydefect 0.10.1 for the correction", "known_error": "This sort of defect wasn't checked systematically, but donors' levels deeper than 0.1 eV were 0.4 eV from measured ones on average, and anion vacancies' 0.2 eV."}, "notes": ["Charges from +2 to −2 were calculated, in a supercell of 126 atoms whose images lie 10.0 Å apart. There, at one mean-value k-point, away from Γ, VASP relaxed 13 defect structures with PBEsol, and then, with r²SCAN, the best at each charge that the defect held. A relaxation stops, often at its first step in the second functional, once it is predicted to gain under 4 meV more in the first or 8 meV in the second, and that gain is counted. One that runs out of steps may have up to 50 meV left. The size correction (after Kumagai and Oba) uses a static permittivity of 22 to over 200 by axis.", "An electron that might trap itself beside it wasn't sought. Only the nearest neighbours are listed, so longer bonds may be left out.", "The remaining notes are on the crystal's structure and ground state.", "In an intermetallic compound, boride, carbide or silicide of a transition metal, the gap in r²SCAN can be too wide as well as too narrow."], "structure": {"cell": {"a": 3.346, "c": 16.722}, "sites": [["Sc", "2a", 0, 0, 0], ["Al", "2c", "1/3", "2/3", 0.25], ["Al", "4f", "1/3", "2/3", 0.6295], ["C", "2d", "1/3", "2/3", 0.75], ["C", "4f", "1/3", "2/3", 0.0869]], "relaxed_in": "r²SCAN", "starting_structure": "a measured one from the Crystallography Open Database"}, "values": {"host_band_gap_eV": 0.77, "stable_charges": [0], "transition_levels": []}, "ground_state": {"method": "r²SCAN", "program": "our DFT code", "energy_above_hull_meV_per_atom": 0, "magnetic_order": "none"}, "notes_on_the_results": {"notes": ["VASP then ran DD-RSH-CAM on one of the defect's structures and on the perfect cell, with the atoms held. Those are the states that were stable in r²SCAN or might become so, and the hybrid hasn't tested any other charge. The valence-band top is the perfect cell's highest level, moved by r²SCAN's step from its k-point to the true top, and the gap of 0.8 eV is DD-RSH-CAM's by our DFT code. DD-RSH-CAM's share of exact exchange falls from 100% at short range to 10% at long range, which is the inverse of the crystal's electronic permittivity, and is half way between at 0.4 Å.", "The defect is neutral at every Fermi level, with no level found in the gap. No positive state was found to be stable in the gap. No negative state was found to be stable in the gap.", "Counting from the valence-band top, the study from r²SCAN's energies, in HSE06's gap of 0.7 eV, has no level in the gap.", "At a charge of 0, it has 6 C at 2.35 to 2.40 Å and 6 Al at 2.87 to 2.90 Å, where Sc had 6 C at 2.42 Å and 6 Al at 2.90 Å."]}, "run_times": {"this_property": ["Our DFT code, r²SCAN DFPT permittivity and Born charges with their ground state (14 atoms, 128 k-points, 363-point k-mesh for the density and further k-points of its own for the field's response): 24 s on 16 vCPUs (AMD EPYC).", "Our DFT code, RPA@r²SCAN dielectric matrix at one q-point with its ground state (14 atoms, 9 k-points, 676 empty bands, 150 eV screening cutoff): 9 s on 16 vCPUs (AMD EPYC).", "Our DFT code, DD-RSH-CAM single point (14 atoms, 128 k-points): 32 s on 16 vCPUs (AMD EPYC).", "Our DFT code, r²SCAN single point (14 atoms, 98 k-points): 6 s on 4 vCPUs (AMD EPYC).", "Our DFT code, HSE06 single point (14 atoms, 128 k-points): 22 s on 16 vCPUs (AMD EPYC).", "Our DFT code, r²SCAN single point with band energies (14 atoms, 162 k-points, bands at 4 k-points): 6 s on 4 vCPUs (AMD EPYC).", "Our DFT code, r²SCAN DFPT Γ-point phonons, permittivity and Born charges with their ground state (14 atoms, 128 k-points, 363-point k-mesh for the density and further k-points of its own for the field's response): 25 s on 16 vCPUs (AMD EPYC).", "Our DFT code, r²SCAN DFPT Γ-point phonons with their ground state (14 atoms, 507 k-points): 32 s on 16 vCPUs (AMD EPYC).", "pydefect, finite-size charge corrections, 13 runs: 2 to 9 s each on 4 vCPUs (AMD EPYC), summing to 55 s.", "Its runs, timed or not, include those on the perfect crystal, and the semilocal search for the defect's structures."]}}